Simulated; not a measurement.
{"formula": "Ba2Ag2SbP", "space_group": "P-6m2", "property": "Seebeck coefficient against doping and temperature", "of": {"carriers": "electrons"}, "method": {"name": "Boltzmann equation at a constant relaxation time, on r²SCAN's bands with spin–orbit coupling and without rVV10", "program": "The DFT code and BoltzTraP2 26.3.1", "known_error": "In our tests on six undoped semimetals at 300 K, it had the wrong sign in four, and missed the measured coefficients by 9 to 177 μV/K. In later tests with the DFT code on ScAs and WSi₂, whose bands overlap by over 1 eV, it had the right signs, and missed their small coefficients by up to 7 μV/K. In our tests on 18 doped crystals with gaps under 1 eV in r²SCAN, it missed 76 measured coefficients by 24 μV/K in the median, and nine in ten by under 100. Our checks add no k-points between the lines that a note describes, so a value can occasionally be off by several times what they show, above all where many bands cross near an edge, as in a supercell."}, "notes": ["The undoped values hang on the gap, and the coefficient above all on the assumption that electrons and holes have the same relaxation time.", "Each mass is that of one parabolic band with as many electrons and the same conductivity or Seebeck coefficient. Those are of the electrons alone, and count the undoped crystal's own among them.", "The values without an axis are for grains of all orientations side by side.", "While one sign of carrier conducts, the coefficient depends on how the relaxation time changes with energy, and not on its length. The second set of values has scattering in proportion to the density of states, which in doped crystals missed measurements by more, nearly always falling short, and sometimes had the wrong sign.", "Doping only moves the Fermi level in the static crystal's bands, which is crude at 10²¹ per cm³. Phonon drag and polarons are left out, and whether the crystal can be so doped or so heated isn't calculated.", "The remaining notes are on the crystal's structure and ground state.", "The ground state's two gaps alone don't show whether spin–orbit coupling has inverted the bands.", "With spin–orbit coupling a gap in r²SCAN+rVV10 is usually too narrow, unless the bands are inverted, so it needn't be nearer the real one than the gap without."], "caution": "Some of these results are doubtful; see the notes after them.", "structure": {"cell": {"a": 4.683, "c": 9.009}, "sites": [["Ba", "2g", 0, 0, 0.2375], ["Ag", "1c", "1/3", "2/3", 0], ["Ag", "1f", "2/3", "1/3", 0.5], ["Sb", "1d", "1/3", "2/3", 0.5], ["P", "1e", "2/3", "1/3", 0]], "relaxed_in": "r²SCAN+rVV10", "starting_structure": "a calculated one from the Open Quantum Materials Database"}, "values": {"net_doping_per_cm3": [1e+18, 1e+19, 1e+20, 1e+21], "seebeck_coefficient_microvolt_per_K": {"300 K": [-172, -308, -144, -60], "600 K": [-7, -132, -237, -113], "900 K": [5, -29, -221, -154]}, "seebeck_coefficient_with_scattering_by_density_of_states_microvolt_per_K": {"300 K": [214, -141, -79, 0], "600 K": [122, 129, -49, -23], "900 K": [93, 97, 80, -37]}, "seebeck_coefficient_by_axis_microvolt_per_K": {"a": {"300 K": [-161, -309, -145, -63], "600 K": [0, -127, -240, -116], "900 K": [11, -23, -220, -156]}, "c": {"300 K": [-302, -304, -133, -22], "600 K": [-108, -209, -209, -63], "900 K": [-111, -137, -228, -123]}}, "conductivity_over_relaxation_time_1e18_per_ohm_m_s": {"300 K": [0.17, 0.83, 7.5, 46], "600 K": [1.5, 1.5, 6.0, 42], "900 K": [4.1, 4.0, 5.9, 38]}, "conductivity_over_relaxation_time_by_axis_1e18_per_ohm_m_s": {"a": {"300 K": [0.24, 1.1, 10, 64], "600 K": [2.1, 2.1, 8.3, 59], "900 K": [5.8, 5.7, 8.3, 54]}, "c": {"300 K": [0.042, 0.25, 2.2, 9.5], "600 K": [0.27, 0.32, 1.5, 7.7], "900 K": [0.6, 0.63, 1.2, 6.5]}}, "undoped_seebeck_coefficient_microvolt_per_K": {"300 K": 51, "600 K": 7, "900 K": 8}, "undoped_seebeck_coefficient_with_scattering_by_density_of_states_microvolt_per_K": {"300 K": 214, "600 K": 120, "900 K": 93}, "undoped_seebeck_coefficient_by_axis_microvolt_per_K": {"a": {"300 K": 61, "600 K": 14, "900 K": 14}, "c": {"300 K": -102, "600 K": -94, "900 K": -108}}, "undoped_conductivity_over_relaxation_time_1e18_per_ohm_m_s": {"300 K": 0.18, "600 K": 1.5, "900 K": 4.1}, "undoped_conductivity_over_relaxation_time_by_axis_1e18_per_ohm_m_s": {"a": {"300 K": 0.25, "600 K": 2.1, "900 K": 5.8}, "c": {"300 K": 0.033, "600 K": 0.27, "900 K": 0.6}}, "undoped_carriers_of_each_sign_per_cm3": {"300 K": 6.5e+17, "600 K": 7.9e+18, "900 K": 2.8e+19}, "fermi_level_above_the_conduction_band_bottom_eV": {"300 K": [-0.07, -0.02, 0.06, 0.21], "600 K": [-0.13, -0.1, 0.01, 0.19], "900 K": [-0.17, -0.16, -0.06, 0.15]}, "conductivity_mass_in_electron_masses": {"300 K": [0.34, 0.35, 0.38, 0.61], "600 K": [0.45, 0.45, 0.48, 0.67], "900 K": [0.58, 0.59, 0.6, 0.75]}, "seebeck_mass_in_electron_masses": {"300 K": [1.2, 1.2, 1.2, 2.0], "600 K": [1.5, 1.5, 1.5, 2.1], "900 K": [1.8, 1.8, 1.8, 2.1]}, "highest_power_factor_over_relaxation_time_1e10_W_per_m_K2_s": {"300 K": 16, "600 K": 54, "900 K": 90}, "doping_at_that_power_factor_per_cm3": {"300 K": 1e+21, "600 K": 1e+21, "900 K": 1e+21}, "seebeck_coefficient_at_that_power_factor_microvolt_per_K": {"300 K": -60, "600 K": -113, "900 K": -154}, "with_a_coefficient_of_at_least_100_microvolt_per_K": {"highest_power_factor_over_relaxation_time_1e10_W_per_m_K2_s": {"300 K": 16}, "doping_at_that_power_factor_per_cm3": {"300 K": 2e+20}, "seebeck_coefficient_at_that_power_factor_microvolt_per_K": {"300 K": -116}}, "gap_of_these_bands_eV": 0.12}, "ground_state": {"method": "r²SCAN+rVV10", "program": "dft", "energy_above_hull_meV_per_atom": 33, "magnetic_order": "none"}, "notes_on_the_results": {"notes": ["The undoped crystal's own electrons and holes change the coefficient by 10 μV/K or more up to 10¹⁸ per cm³ at 300 K, up to 10²⁰ at 600 K and up to 10²⁰ at 900 K, and the second set's often at heavier doping and lower temperature too. Those values, of which some even have their sign reversed, hang on the gap, and on giving electrons and holes the same relaxation time. r²SCAN usually makes a gap too narrow. HSE06 gives these bands a gap of 0.38 eV.", "The bands have a gap of 0.12 eV, against a gap of 0.23 eV without spin–orbit coupling. A narrow gap or an overlap can change much with the method, and these results with it.", "Within 0.3 eV of their bottom, the conduction bands have minima at Γ (one valley), at M (3 valleys, 0.01 eV higher) and at M (3 valleys, 0.13 eV higher). Valleys with a barrier of under 15 meV between them count as one. Where two bands cross, the interpolation can make the crossing look like a valley.", "The sums count the calculated bands' states within 1.2 eV of the band edges, with BoltzTraP2's limit on the Fermi function's argument (fd._FD_XMAX) set to 60. For the second set, our script finds the mean squared velocity at each energy in bins of 0.005 meV, on up to eight randomly shifted k-meshes.", "BoltzTraP2 interpolated the bands from 307 k-points that symmetry leaves distinct, and misses further points near the edges by about 1 meV. The crystal's lattice planes lie up to 9.0 Å apart, so each k-point near a band edge was put on a line of 16 across the zone, at right angles to those planes. As a check, the sums were repeated with lines of half as many, and with a Fourier series that is smoother from one line to the next, and on a coarser mesh of the interpolated bands, each time with other random shifts. That changes the given tables of Seebeck coefficients and conductivities by 1% or less, with a coefficient's size taken as at least 86 μV/K and at most 500.", "The highest power factor is sought among the dopings of 10¹⁷ to 10²¹ per cm³ that give the coefficient the carriers' own sign, and leave the Fermi level within 0.5 eV of the gap. At 300, 600 and 900 K it is still rising at one of those limits. At 300 K its coefficient is under 100 μV/K in size, so the carriers' own conduction of heat would leave a poor thermoelectric.", "The remaining notes are on the crystal's structure and ground state.", "In r²SCAN+rVV10, a gap as narrow as this crystal's is often half the real one, or less."]}, "run_times": {"this_property": ["r²SCAN single point, 2 runs (6 atoms): 7 s (75 k-points) and 12 s (256 k-points) on 4 vCPUs (AMD EPYC).", "r²SCAN single point with band energies, 2 runs (6 atoms, 196 k-points): 12 s (bands at 8 k-points) and 20 s (bands at 76 k-points) on 4 vCPUs (AMD EPYC).", "r²SCAN+SOC single point with band energies, 3 runs (6 atoms, 144 k-points): from 12 s (bands at 72 k-points) to 17 s (bands at 30 k-points) on 16 vCPUs, summing to 45 s.", "r²SCAN+SOC single point with band energies (6 atoms, 144 k-points, bands at 12 k-points): 22 s on 4 vCPUs (Intel Xeon).", "r²SCAN+SOC single point with band energies (6 atoms, 144 k-points, bands at 159 k-points): 10 min on 4 vCPUs (Intel Xeon).", "BoltzTraP2, band interpolation and Boltzmann transport, 4 runs (6 atoms, 14 bands): from 18 s to 43 s (both of those: 307 irreducible k-points) on 4 vCPUs (AMD EPYC), summing to 1.9 min.", "BoltzTraP2, band interpolation and search for valleys (6 atoms, 14 bands, 154 irreducible k-points): 11 s on 4 vCPUs (Intel Xeon).", "Together these used 67 vCPU-minutes."]}}